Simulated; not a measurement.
{"formula": "Sm2O3", "space_group": "C2/m", "property": "relaxed structure and ground state", "method": {"name": "LDA", "program": "our DFT code", "in_general": "The crystal is relaxed with density functional theory in our DFT code, a plane-wave PAW code, using LDA, the local density approximation, with spin. DFT starts from a learned potential's guess (PET-MAD or PET-OMat) where that lies near the starting structure, and from the starting structure too where the guess goes far. A few collinear magnetic orders are tried wherever a moment survives, and the relaxation keeps the starting symmetry unless such an order lowers it. All this is at 0 K, for perfectly ordered crystals, without zero-point energy, spin–orbit coupling, a Hubbard U or long-range dispersion forces.", "caveats": ["Holding 4f in the core can leave false steps in formation energy against La and Lu, which keep it in the valence. We haven't measured them in LDA. A frozen 4f shell overstates the lanthanides' contraction. In our r²SCAN tests against measured cells, insulators' volumes were typically 2% too large with Pr or Nd and 1 to 2% too small with Dy to Tm, against 0.5% too large with Y, La or Lu.", "Its PAW files were made for PBE, and in tests two programs' LDA formation energies typically differed by 0.01 eV per atom, and by 0.02 in oxides.", "Our PAW files hold the 4f electrons of Sm in the core, as those of a trivalent ion, so its 4f moments and levels are left out unless a method treats that shell by name."]}, "notes": ["Sm is calculated as trivalent, with its 4f electrons held in the core, so their moment and levels are left out. Its PAW file is pslibrary's, regenerated by Quantum ESPRESSO 7.5's atomic code with an added f projector that was set by agreement with VASP.", "Holding 4f in the core can leave false steps in formation energy against La and Lu, which keep it in the valence. We haven't measured them in LDA. A frozen 4f shell overstates the lanthanides' contraction. In our r²SCAN tests against measured cells, insulators' volumes were typically 2% too large with Pr or Nd and 1 to 2% too small with Dy to Tm, against 0.5% too large with Y, La or Lu."], "values": {"volume_Å3_per_atom": 14.26, "density_g_per_cm3": 8.12, "formation_energy_eV_per_atom": -3.735, "band_gap_eV": 3.74, "least_direct_gap_eV": 3.88, "magnetic_order_without_4f_moments": "none"}, "structure": {"cell": {"a": 13.915, "b": 3.577, "c": 8.717, "beta": 99.53}, "sites": [["Sm", "4i", 0.135, 0, 0.4874], ["Sm", "4i", 0.1893, 0, 0.1376], ["Sm", "4i", 0.4653, 0, 0.1892], ["O", "2a", 0, 0, 0], ["O", "4i", 0.0257, 0, 0.655], ["O", "4i", 0.2978, 0, 0.372], ["O", "4i", 0.3246, 0, 0.0263], ["O", "4i", 0.3705, 0, 0.7133]], "relaxed_in": "LDA", "starting_structure": "a measured one from the Crystallography Open Database", "before_relaxation": {"space_group": "C2/m", "cell": {"a": 14.197, "b": 3.627, "c": 8.856, "beta": 99.99}, "sites": [["Sm", "4i", 0.1346, 0, 0.49], ["Sm", "4i", 0.19, 0, 0.1378], ["Sm", "4i", 0.4663, 0, 0.1879], ["O", "2a", 0, 0, 0], ["O", "4i", 0.0259, 0, 0.6562], ["O", "4i", 0.2984, 0, 0.3738], ["O", "4i", 0.325, 0, 0.0265], ["O", "4i", 0.3711, 0, 0.7136]]}}, "measured": ["Measured at an unlisted temperature: a = 14.197 Å, b = 3.627 Å, c = 8.856 Å and β = 99.99° (Schleid and Meyer, Journal of the Less-Common Metals 149, 73, 1989; COD 1530724). The relaxed volume is 4.7% smaller. In the measured cell, the relaxed fractional coordinates put every atom within 0.03 Å of its measured place."], "notes_on_the_results": {"notes": ["Relaxed Sm₂O₃: space group C2/m, 15 atoms in the primitive cell, 14.26 Å³ per atom, 8.12 g/cm³", "Neighbours: Sm1 and Sm2 have 7 O at 2.26 to 2.71 Å [more O from 3.53 Å]. Sm3 has 7 O (6 at 2.22 to 2.53 and 1 at 3.03 Å). O1 has 6 Sm (4 at 2.53 and 2 at 2.71 Å). O2 and O4 have 4 Sm at 2.22 to 2.37 Å. O3 has 5 Sm (3 at 2.28 to 2.33, 1 at 2.63 and 1 at 3.03 Å). O5 has 5 Sm (1 at 2.30, 2 at 2.44 and 2 at 2.49 Å). The shortest Sm–Sm distance is 3.26 Å.", "Formation energy: −3.735 eV per atom, from rhombohedral Sm (space group R-3m) and O₂ molecules.", "Magnetism: no moments survive from a start with parallel spins. Sm's 4f moment is left out, since its 4f electrons are held in the core.", "Band gap (LDA): 3.74 eV, indirect, from a point near k = (0, 0.52, 0) to the zone-boundary point k = (1, 0, 0). The least direct gap is 3.88 eV, at a point near k = (0.87, 0, −0.05). Here k is in the reciprocal axes of the conventional cell."]}, "run_times": {"this_calculation": ["Our DFT code, LDA single point, 2 runs (15 atoms): 13 s (225 k-points) and 19 s (60 k-points, spin-polarised) on 4 vCPUs.", "Our DFT code, LDA relaxation (15 atoms, 60 k-points, 7 steps): 39 s on 4 vCPUs (Intel Xeon).", "Our DFT code, LDA single point with band energies, 3 runs (15 atoms, 60 k-points): from 14 s (bands at 52 k-points) to 21 s (bands at 11 k-points) on 4 vCPUs (Intel Xeon), summing to 56 s.", "Together these used 8.5 vCPU-minutes."]}}